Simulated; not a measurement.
{"formula": "Ba3(PO4)2", "space_group": "R-3m", "property": "Seebeck coefficient against doping and temperature", "of": {"carriers": "electrons"}, "method": {"name": "Boltzmann equation at a constant relaxation time, on r²SCAN's bands with spin–orbit coupling", "program": "The DFT code and BoltzTraP2 26.3.1"}, "notes": ["BoltzTraP2 interpolated the bands from 76 k-points that symmetry leaves distinct, and misses further points near the edges by about 1 meV.", "Each mass is that of one parabolic band with as many electrons and the same conductivity or Seebeck coefficient.", "The values without an axis are for grains of all orientations side by side.", "While one sign of carrier conducts, the coefficient depends on how the relaxation time changes with energy, and not on its length. The second set of values has scattering in proportion to the density of states, which in doped crystals missed measurements by more, nearly always falling short, and sometimes had the wrong sign.", "Doping only moves the Fermi level in the static crystal's bands, which is crude at 10²¹ per cm³. Phonon drag and polarons are left out, and whether the crystal can be so doped or so heated isn't calculated.", "The remaining notes are on the crystal's structure and ground state.", "The gap in r²SCAN is typically 20 to 30% too narrow, by our tests."], "caution": "Some of these results are doubtful; see the notes after them.", "values": {"net_doping_per_cm3": [1e+18, 1e+19, 1e+20, 1e+21], "seebeck_coefficient_microvolt_per_K": {"300 K": [-624, -426, -230, -73], "600 K": [-704, -506, -309, -128], "900 K": [-752, -553, -356, -167]}, "seebeck_coefficient_with_scattering_by_density_of_states_microvolt_per_K": {"300 K": [-603, -405, -210, -47], "600 K": [-668, -470, -272, -89], "900 K": [-708, -510, -312, -122]}, "seebeck_coefficient_by_axis_microvolt_per_K": {"a": {"300 K": [-625, -427, -233, -79], "600 K": [-712, -514, -318, -139], "900 K": [-765, -567, -370, -183]}, "c": {"300 K": [-623, -425, -228, -66], "600 K": [-693, -495, -298, -113], "900 K": [-732, -533, -336, -142]}}, "conductivity_over_relaxation_time_1e18_per_ohm_m_s": {"300 K": [0.021, 0.21, 2.0, 19], "600 K": [0.02, 0.2, 2.0, 19], "900 K": [0.018, 0.18, 1.8, 17]}, "conductivity_over_relaxation_time_by_axis_1e18_per_ohm_m_s": {"a": {"300 K": [0.017, 0.17, 1.6, 17], "600 K": [0.016, 0.16, 1.6, 16], "900 K": [0.016, 0.16, 1.6, 16]}, "c": {"300 K": [0.029, 0.29, 2.8, 25], "600 K": [0.026, 0.26, 2.6, 23], "900 K": [0.023, 0.23, 2.3, 20]}}, "fermi_level_above_the_conduction_band_bottom_eV": {"300 K": [-0.13, -0.07, 0.0, 0.12], "600 K": [-0.31, -0.19, -0.06, 0.1], "900 K": [-0.5, -0.33, -0.14, 0.08]}, "conductivity_mass_in_electron_masses": {"300 K": [1.4, 1.4, 1.4, 1.4], "600 K": [1.4, 1.4, 1.4, 1.5], "900 K": [1.5, 1.5, 1.5, 1.6]}, "seebeck_mass_in_electron_masses": {"300 K": [2.8, 2.8, 2.7, 2.5], "600 K": [2.5, 2.5, 2.5, 2.4], "900 K": [2.5, 2.5, 2.5, 2.4]}, "highest_power_factor_over_relaxation_time_1e10_W_per_m_K2_s": {"300 K": 12, "600 K": 31, "900 K": 49}, "doping_at_that_power_factor_per_cm3": {"300 K": 3e+20, "600 K": 7e+20, "900 K": 1e+21}, "seebeck_coefficient_at_that_power_factor_microvolt_per_K": {"300 K": -151, "600 K": -149, "900 K": -167}, "gap_of_these_bands_eV": 5.92}, "structure": {"cell": {"a": 5.613, "c": 21.063}, "sites": [["Ba", "3a", 0, 0, 0], ["Ba", "6c", 0, 0, 0.2088], ["P", "6c", 0, 0, 0.4075], ["O", "6c", 0, 0, 0.3345], ["O", "18h", 0.1501, 0.8499, 0.5674]], "relaxed_in": "r²SCAN", "starting_structure": "a measured one from the Crystallography Open Database"}, "ground_state": {"method": "r²SCAN", "program": "dft", "energy_above_hull_meV_per_atom": 0, "magnetic_order": "none"}, "notes_on_the_results": {"notes": ["The bands have a gap of 5.92 eV, against a gap of 5.94 eV without spin–orbit coupling.", "Within 0.3 eV of their bottom, the conduction bands have minima at a point near k = (0, 0.15, 1.49) (one valley) and at the zone-boundary point k = (0, 0, 1.5) (one valley, 0.09 eV higher). Here k is in the reciprocal axes of the conventional cell. Valleys with a barrier of under 15 meV between them count as one.", "The highest power factor is sought among the dopings of 10¹⁷ to 10²¹ per cm³ that give the coefficient the carriers' own sign, and leave the Fermi level within 0.5 eV of the gap. At 900 K it is still rising at one of those limits."], "on_the_method": {"known_error": "In our only tests with gaps over 1 eV in r²SCAN, on three oxides and TiCoSb, whose gaps reach 2.2 eV, it fell short of all 14 measured coefficients, typically by a third."}}, "run_times": {"this_property": ["r²SCAN+SOC single point with band energies, 3 runs (13 atoms, 4×4×4 k-mesh): from 9 s (bands at 10 k-points) to 17 s (bands at 58 k-points) on 16 vCPUs (AMD EPYC), summing to 37 s.", "BoltzTraP2, band interpolation and Boltzmann transport (13 atoms, 13 bands, 76 irreducible k-points): 6 s on 4 vCPUs (AMD EPYC).", "BoltzTraP2, band interpolation and search for valleys (13 atoms, 13 bands, 76 irreducible k-points): 2 s on 4 vCPUs (AMD EPYC).", "Together these used 10 vCPU-minutes."]}}